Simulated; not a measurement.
{"formula": "CsSeCN", "space_group": "Pnma", "property": "point defect", "of": {"defect": "Si on N's site"}, "method": {"name": "r²SCAN+rVV10 supercell at one k-point, searched from several starting structures in PBEsol, corrected for its size, and set against HSE06's band edges", "program": "VASP 6.6.1, with our DFT code for the band edges and the permittivity, and pydefect 0.10.1 for the correction", "known_error": "Twenty-four acceptors' levels were 0.26 eV from measured ones on average, and mostly too deep; formation energies were 0.5 eV off for Schottky and Frenkel pairs, nearly all in halides, and a like calculation of neutral oxygen vacancies was 0.8 eV off."}, "notes": ["Charges from +3 to −3 were calculated, in a supercell of 48 atoms whose images lie 10.3 Å apart. There, at one mean-value k-point, away from Γ, VASP relaxed 22 defect structures with PBEsol, and then, with r²SCAN+rVV10, the best at each charge that the defect held. A relaxation stops, often at its first step in the second functional, once it is predicted to gain under 4 meV more in the first or 8 meV in the second, and that gain is counted. One that runs out of steps may have up to 50 meV left. The size correction (after Kumagai and Oba) uses a static permittivity of 4.5 to 5.8 by axis.", "The remaining notes are on the crystal's structure and ground state.", "The gap in r²SCAN+rVV10 is typically 20 to 30% too narrow, by our tests."], "caution": "Some of these results are doubtful; see the notes after them.", "values": {"stable_charges": null, "transition_levels": null, "formation_energy_with_fermi_level_at_valence_band_top_eV": null, "formation_energy_with_fermi_level_in_mid_gap_eV": null}, "structure": {"cell": {"a": 8.086, "b": 6.3, "c": 8.483}, "sites": [["Cs", "4c", 0.1803, 0.25, 0.1147], ["C", "4c", 0.1828, 0.25, 0.5564], ["N", "4c", 0.2968, 0.25, 0.4703], ["Se", "4c", 0.0156, 0.25, 0.6939]], "relaxed_in": "r²SCAN+rVV10", "starting_structure": "a calculated one from the Open Quantum Materials Database"}, "ground_state": {"method": "r²SCAN+rVV10", "program": "our DFT code", "energy_above_hull_meV_per_atom": 125, "magnetic_order": "none"}, "notes_on_the_results": {"notes": ["The band edges are HSE06's, by our DFT code, 4.9 eV apart. Aligned by the mean electrostatic potential, HSE06's valence-band top lies 0.34 eV below r²SCAN+rVV10's, and its conduction-band bottom 0.37 eV above r²SCAN+rVV10's, whose gap is 4.22 eV with the supercell's settings. Unless it is said below, a deep level stays put while those edges move, so its depth changes by that edge's shift.", "The defect's levels aren't settled, since at a charge of −2 and −3 the whole cell rearranged. Started from the same rearrangement, the perfect supercell gains nothing that matters in PBEsol, so the rearrangement is the defect's own, and reaches too far for this cell.", "The study goes on without counting those runs of the defect, so none of the numbers below is settled. That leaves no calculated state at a charge of −2 and −3, though one there may be stable. It may lie far lower, so any formation energy below may be far too high, and any charge beyond those that were calculated is a guess. As the Fermi level rises through the gap, the defect's charge goes from +3 to +2, then +1, then 0, then −1. (+3/+2) lies 0.18 eV above the valence-band top and 4.75 eV below the conduction-band bottom. (+2/+1) lies 0.51 eV above the valence-band top and 4.42 eV below the conduction-band bottom. (+1/0) isn't settled: it comes out 0.91 eV above the valence-band top and 4.02 eV below the conduction-band bottom, but would move towards the trapped hole's level by as much as that one is too deep. The crossing (+1/−1) doesn't depend on that, and lies 1.94 eV above the valence-band top. (0/−1) lies 2.97 eV above the valence-band top and 1.96 eV below the conduction-band bottom: its hole traps itself on and around one Se (one with 1 C neighbour). That comes from the closed shell's own orbital, counted from the band edge, which avoids the self-interaction that spreads such a carrier. This level moves with that edge, so HSE06's shift is no part of its depth.", "At a charge of −1, it has 1 C at 1.66 Å, where N had 1 C at 1.18 Å, and lies 0.4 Å off the site. At a charge of +1, it has 1 C at 1.73 Å, where N had 1 C at 1.18 Å, and lies 2.1 Å off the site, and one Se atom has moved 1.2 Å away from the defect's site. At a charge of +2, with one unpaired electron and 76% of the atoms' spin on one C and one Se, it has 1 C at 1.85 Å and 1 N at 1.85 Å, where N had 1 C at 1.18 Å, and lies 1.2 Å off the site, and 2 N atoms have moved 1.3 to 1.6 Å off their sites. At a charge of +3, it has 1 N at 1.79 Å and 1 C at 1.87 Å, where N had 1 C at 1.18 Å, and lies 1.2 Å off the site, and 2 N atoms have moved 1.3 to 1.6 Å off their sites. At a charge of 0 the defect has the trapped hole. 37% of its orbital is on one Se, with 26% on one Si and 19% on one C nearby. The Se's bond to C, of 1.83 Å, shortens by 0.06 Å. Farther out, two Cs at 3.60 to 4.09 Å move most, by 0.12 to 0.16 Å.", "Formation energy, not settled: 6.83 eV with the Fermi level in mid-gap (5.23 eV at the valence-band top and 4.87 eV at the conduction-band bottom), with chemical potentials, counted from the elements at 0 K, of −3.13 eV for Si and 0.00 eV for N, in equilibrium with solid Si₃N₄ from the Materials Project. By these energies the crystal can't form from N₂ at 1000 K and 1 bar (−1.03 eV for N), so, of the growths that its competing phases allow, the one that needs the least of that gas is taken, whether or not it is the best. These energies put the crystal 113 meV per atom above its competing phases of other formulas, so it is taken as level with them, which narrows the chemical potentials' range or fixes them.", "At a charge of 0 the defect can capture an electron from the conduction-band bottom, which frees 1.96 eV. Its luminescence isn't settled, since its levels aren't, so these numbers are only for information. The atoms then move, by 4.1 amu^½ Å in mass-weighted distance, and give 0.40 eV to phonons, so the emission peaks at 1.56 eV. Of that relaxation, 0.22 eV is the correction for the cell's size, mostly for the ions' polarisation beyond it. The motion and its forces are only those within the cell. By the forces that set off that motion, the phonons' mean energy is 71 meV, and so the Huang–Rhys factor is 5.6. That makes the band 0.40 eV wide at half its height in the cold, and 0.42 eV at 300 K. The two states' parabolas cross 1.5 eV up, which is the classical barrier to capture without light. Any error in HSE06's gap passes into these energies.", "At a charge of +3, +2, −2 and −3 at least one starting structure didn't settle, or rearranged the whole cell, and is left out. That near the valence-band top, and at so high a charge, (+3/+2) may not lie in the gap at all, given the error of the correction for the cell's size.", "These further numbers aren't settled. States at a charge of −2 and −3 aren't counted, since the whole cell rearranged. If they are counted, then by r²SCAN+rVV10's own states, at +3, +2, +1, 0, −1, −2 and −3, without the trapped one, (−1/−2) lies 1.32 eV below the conduction-band bottom, and (−2/−3) lies 1.07 eV below the conduction-band bottom.", "At a charge of +1 it has moved so far that it is really an interstitial beside a vacancy. Only the nearest neighbours are listed, so longer bonds may be left out."]}, "run_times": {"this_property": ["Our DFT code, r²SCAN single point, 2 runs (16 atoms): 10 s (24 k-points) and 20 s (96 k-points) on 4 vCPUs (AMD EPYC).", "Our DFT code, r²SCAN single point with band energies (16 atoms, 24 k-points, bands at 58 k-points): 13 s on 16 vCPUs (AMD EPYC).", "Our DFT code, r²SCAN single point with band energies, 3 runs (16 atoms, 24 k-points): from 13 s (bands at 17 k-points) to 22 s (bands at 28 k-points) on 4 vCPUs (AMD EPYC), summing to 49 s.", "Our DFT code, HSE06 single point with band energies (16 atoms, 3×3×3 k-mesh, bands at 2 k-points): 1.8 min on 16 vCPUs (AMD EPYC).", "Our DFT code, r²SCAN single point with band energies (16 atoms, 54 k-points, bands at 4 k-points): 22 s on 4 vCPUs (AMD EPYC).", "Our DFT code, r²SCAN DFPT Γ-point phonons, permittivity and Born charges with their ground state (16 atoms, 24 k-points, further k-points of its own for the field's response): 46 s on 16 vCPUs (AMD EPYC).", "pydefect, finite-size charge corrections, 38 runs: 2 to 5 s each on 4 vCPUs (AMD EPYC), summing to 2.0 min.", "Its runs, timed or not, include those on the perfect crystal, and any on an element, but not those behind its hull of competing phases."]}}